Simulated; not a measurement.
{"formula": "Mg5MnO6", "space_group": "C2/m", "property": "orbital make-up of the electronic states", "method": {"name": "r²SCAN+U (U = 1.7 eV on Mn), with Löwdin's projections of the states", "program": "our DFT code", "known_error": "In our tests on eleven compounds of Cr to Ni, VASP's U, which acts on other orbitals than our DFT code's, gave the d states 1 to 9 points more of the valence edge, in one made the lowest empty state another band's, and moved the d states' centre up by up to 0.4 eV and the anion's p down by up to 0.6 in the five where those were compared, while another choice of orbitals often changes a share by 10 to 60% of itself."}, "notes": ["Our DFT code projects the states on free atoms' orbitals, made orthogonal by Löwdin's method, and our own script averages over energy, so counts and shares are approximate.", "A shell's centre is the mean energy of the middle 80% of its filled states, over all its element's atoms, and its marks are the means around their 10% and 90% points. Its count includes its share of the bonds, so a formally empty shell has one too.", "What a shell has below the lowest energy that is counted, as in the 2s bands of N, O and F, is left out, so its count can be short.", "Energies are from the valence-band top, and states are counted down to −12 eV. A shell may have gaps between its marks, so its centre is a mean and needn't be a level. Weight in a distant band can pull a mark far out, and the centre too.", "The U lowers the filled states of the shell that it acts on and raises the empty ones, so these figures depend on its size.", "The shares of the highest filled and the lowest empty state are means over any states that are degenerate with them. Those within 0.3 eV can differ, since a flatter band nearby can outweigh that state.", "The remaining notes are on the crystal's structure and ground state.", "In our tests on oxides of divalent Mn or Ni, the gap in r²SCAN with a U was mostly too narrow, by up to 1.8 eV.", "r²SCAN+U can choose the wrong magnetic order, or give one to a crystal that really has none."], "caution": "Some of these results are doubtful; see the notes after them.", "values": {"filled_shells": {"Mn 3d": {"electrons_per_atom": 5.2, "centre_eV": -2.48, "lower_mark_eV": -5.2, "upper_mark_eV": -0.1}, "O 2p": {"electrons_per_atom": 5.5, "centre_eV": -3.68, "lower_mark_eV": -5.6, "upper_mark_eV": -2.2}}, "shares_within_0.3_eV_of_the_valence_band_top_percent": {"Mn 3d": 53, "O 2p": 43, "the rest": 4}, "shares_within_0.3_eV_of_the_conduction_band_bottom_percent": {"O 2p": 4, "the rest": 96}, "shares_of_the_highest_filled_state_percent": {"Mn 3d": 52, "O 2p": 45, "the rest": 3}, "shares_of_the_lowest_empty_state_percent": {"O 2p": 1, "the rest": 99}}, "structure": {"cell": {"a": 5.209, "b": 9.019, "c": 5.207, "beta": 109.53}, "sites": [["Mg", "2a", 0, 0, 0], ["Mg", "4g", 0, 0.3334, 0], ["Mg", "4h", 0, 0.167, 0.5], ["Mn", "2d", 0, 0.5, 0.5], ["O", "4i", 0.2433, 0, 0.7576], ["O", "8j", 0.244, 0.1712, 0.2464]], "relaxed_in": "r²SCAN+U (U = 1.7 eV on Mn)", "starting_structure": "a calculated one from the Alexandria database"}, "ground_state": {"method": "r²SCAN+U", "program": "our DFT code", "energy_above_hull_meV_per_atom": 16, "magnetic_order": "antiferromagnetic"}, "notes_on_the_results": {"notes": ["The rest of the states lies in shells that aren't named, such as most elements' outer s, or in no orbital, as between the atoms. At the conduction-band bottom it is so large that the named shells are a poor description. Most metals' empty p shells aren't projected on, so their neighbours' counts and shares take in part of that weight."]}, "run_times": {"this_property": ["Our DFT code, r²SCAN+U single point with density of states (24 atoms, 108 k-points, 1,014-point k-mesh for the density of states, spin-polarised): 1.7 min on 16 vCPUs (AMD EPYC)."]}}